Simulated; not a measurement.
{"formula": "NbSe2", "space_group": "P-6m2", "property": "band gap", "method": {"name": "HSE06, without phonons or spin–orbit coupling", "program": "dft", "known_error": "In our tests HSE06 left no gap in two magnets that are measured to have one of about 1 eV or more."}, "notes": ["The calculation keeps the crystal's symmetry, so it could miss a gap that needs orbitals or charges to order, or atoms to pair.", "Spin–orbit coupling, which is left out, can open a gap in a partly filled 4d or 5d shell.", "An atomic sphere holds only a third to three quarters of a 4d or 5d ion's spin.", "The remaining notes are on the crystal's structure and ground state.", "r²SCAN+rVV10 can give a metal moments that are too large, or that the real one lacks, and can choose the wrong order."], "caution": "Some of these results are doubtful; see the notes after them.", "structure": {"cell": {"a": 3.479, "c": 25.652}, "sites": [["Nb", "1a", 0, 0, 0], ["Nb", "1d", "1/3", "2/3", 0.5], ["Nb", "2i", "2/3", "1/3", 0.2521], ["Se", "2g", 0, 0, 0.1877], ["Se", "2g", 0, 0, 0.4351], ["Se", "2h", "1/3", "2/3", 0.3164], ["Se", "2i", "2/3", "1/3", 0.065]], "relaxed_in": "r²SCAN+rVV10", "starting_structure": "a calculated one from the Open Quantum Materials Database"}, "values": {"band_gap_eV": 0.0, "sizes_of_the_largest_moments_within_atomic_spheres_μB": {"Nb": 0.6}}, "measured": ["Measured: band gap 0 eV (a metal, no gap)."], "ground_state": {"method": "r²SCAN+rVV10", "program": "dft", "energy_above_hull_meV_per_atom": 25, "band_gap_eV": 0.0, "magnetic_order": "ferromagnetic", "kind_of_order_is_decided_in_this_method": false}, "notes_on_the_results": {"notes": ["Neither spin has a gap at the Fermi level in HSE06.", "HSE06's run for the gap ends with other moments than the ground state's: the net moment per formula unit goes from 0.36 to 0.80 μB and the moment on one Nb goes from 0.08 to 0.48 μB.", "The remaining notes are on the crystal's structure and ground state.", "The crystal's relaxation began in space group Amm2 with 12 atoms in the primitive cell, and ended within 0.03 Å of the higher symmetry of space group P-6m2.", "The crystal lies 25 meV per atom above another structure of this formula, a measured one (COD 1539310) in space group P6_3/mmc.", "The magnetic order is undecided, since the lowest states are too close to rank with confidence."]}, "run_times": {"this_property": ["HSE06 single point with band energies (12 atoms, 128 k-points, bands at 8 k-points, spin-polarised): 10 min on 16 vCPUs (Intel Xeon).", "HSE06 single point with band energies (12 atoms, 128 k-points, bands at 8 k-points, spin-polarised): 8.7 min on 32 vCPUs (Intel Xeon).", "PBEsol+U single point, 8 runs (12 atoms, 25 k-points, spin-polarised): 77 s to 5.3 min each on 4 vCPUs (Intel Xeon), summing to 22 min.", "PBEsol+U search for the lowest filling of the orbitals (12 atoms, 25 k-points, spin-polarised, light settings): 4.2 min on 4 vCPUs (Intel Xeon).", "PBEsol+U single point (12 atoms, 25 k-points, spin-polarised): 18 s on 4 vCPUs (Intel Xeon).", "Together these used 9.0 vCPU-hours."]}}